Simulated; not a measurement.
{"material": "Zn₀.₃₇₅Mg₀.₆₂₅S/AlP₀.₈₁₂₅Sb₀.₁₈₇₅ on Ge(110)", "family": "junctions between semiconductors of different families", "design": {"substrate": "Ge", "face": "110", "first": "Zn0.375Mg0.625S", "second": "AlP0.8125Sb0.1875"}, "junction": "Zn₀.₃₇₅Mg₀.₆₂₅S/AlP₀.₈₁₂₅Sb₀.₁₈₇₅ on Ge(110)", "substrate": "Ge", "face": "110", "method": "VASP. Each layer is strained to the substrate's lattice and relaxed in r²SCAN+rVV10. Its band edges are HSE06's, plus the shift that spin–orbit coupling gives the valence edge in r²SCAN. A superlattice of the two, relaxed in r²SCAN, lines them up. An alloy's conduction edge is the centre of its lowest unfolded valley. Its valence edge comes from the centre of its cell's three top levels, split again by the standard three-band formula, with its parents' calculated splitting under this strain and the cell's own strength of spin–orbit coupling.", "check_against_measurements": {"summary": "Against 14 measured junctions between families, the barrier for holes missed by 0.38 eV on average and by up to 0.75. Ten have germanium or its tin alloy as one side, six of them from one laboratory, and all ten steps came out too large in size. Only two join a III–V to a II–VI, and both came out about 0.2 eV too small. The other two, with silicon and copper chloride, came out 0.6 eV too small, and silicon-rich layers were left out of these rules after that was seen. Ten were measured on (001), where the offset depends on the interface's make-up, and all were calculated on (110). Barriers for electrons missed by 0.34 on average, their changes were no better than predicting none, and the gaps weren't scored.", "properties": {"barrier for holes": {"bar": "missed, with values 0.38 eV off on average against a bar of 0.34, though its error in a change is 0.17 where predicting no change has 0.49", "least_change_taken_as_resolved": "0.65 eV"}}, "failed": {"barrier for electrons": "an error in a change of 0.34 eV, against a bar of 0.17 and 0.33 for predicting no change"}}, "limits": "The atoms are at rest and the interfaces abrupt. Each layer is taken as coherent and uniform, whether or not it could be grown so. This method's gaps are mostly too small, by up to about 0.3 eV in cubic III–V compounds, 0.5 in cubic II–VI ones and 0.9 in ZnO, so it can close a narrow gap that is really open. Real interfaces between families mix and dope each other, which is left out. Against the centre of the top levels in cells of 256 atoms, in r²SCAN without spin–orbit coupling, an alloy's valence edge was mostly within 0.04 eV, but up to 0.12 too low in alloys of very unlike anions, whose highest, partly localised level lay up to 0.18 above it. The small cell also mixes the valleys, so the conduction edge can lie 0.3 eV above the cell's lowest level, and is then uncertain by about 0.1.", "definition": "A barrier is the step in energy that a carrier meets in passing from the first layer into the second, as the mean of the superlattice's two interfaces. For electrons it is the second layer's conduction edge less the first's, and for holes the first layer's valence edge less the second's.", "barriers_eV": {"HSE06": {"electrons": -0.294, "holes": -1.801}, "HSE06 with spin–orbit coupling": {"electrons": -0.294, "holes": -1.868}}, "alignment_as_calculated": "of type I, with both carriers in the second layer, though its smaller barrier is near enough to zero for the method's error to change the type", "first_layer": {"material": "Zn0.375Mg0.625S", "cell": "one special quasirandom structure of 32 atoms", "unstrained_a_by_Vegards_law_A": 5.544, "mean_strain_in_plane_percent": 1.91, "strain_along_growth_axis_percent": -1.53, "mean_tensile_stress_in_plane_GPa": 2.2, "mean_bond_lengths_A": {"Mg–S": 2.453, "Zn–S": 2.366}, "band_gap_eV": {"HSE06": 3.761, "HSE06 with spin–orbit coupling": 3.757}, "HSE06_valleys_above_conduction_edge_eV": {"Γ": [0.0], "X": [0.72, 0.72, 0.71], "Δ": [0.91, 0.91, 0.89], "L": [1.47, 1.47, 1.61, 1.6]}, "splitting_of_top_two_valence_bands_from_its_parents_under_this_strain_eV": 0.154, "small_cells_own_highest_level_above_the_valence_edge_eV": 0.01, "structure_before_relaxing": {"cell_A": [[7.99, 0.0, 0.0], [0.0, 11.3, 0.0], [0.0, 0.0, 7.752]], "symbols": ["Zn", "S", "Zn", "S", "Mg", "S", "Zn", "S", "Zn", "S", "Mg", "S", "Zn", "S", "Mg", "S", "Mg", "S", "Mg", "S", "Mg", "S", "Mg", "S", "Zn", "S", "Mg", "S", "Mg", "S", "Mg", "S"], "positions_A": [[0.0, 0.0, 0.969], [0.0, 1.412, 2.907], [1.998, 2.825, 2.907], [1.998, 4.238, 0.969], [0.0, 0.0, 4.845], [0.0, 1.412, 6.783], [1.998, 2.825, 6.783], [1.998, 4.238, 4.845], [0.0, 5.65, 0.969], [0.0, 7.062, 2.907], [1.998, 8.475, 2.907], [1.998, 9.888, 0.969], [0.0, 5.65, 4.845], [0.0, 7.062, 6.783], [1.998, 8.475, 6.783], [1.998, 9.888, 4.845], [3.995, 0.0, 0.969], [3.995, 1.412, 2.907], [5.993, 2.825, 2.907], [5.993, 4.238, 0.969], [3.995, 0.0, 4.845], [3.995, 1.412, 6.783], [5.993, 2.825, 6.783], [5.993, 4.238, 4.845], [3.995, 5.65, 0.969], [3.995, 7.062, 2.907], [5.993, 8.475, 2.907], [5.993, 9.888, 0.969], [3.995, 5.65, 4.845], [3.995, 7.062, 6.783], [5.993, 8.475, 6.783], [5.993, 9.888, 4.845]]}, "structure_after_relaxing": {"cell_A": [[7.99, 0.0, 0.0], [0.0, 11.3, 0.0], [0.0, 0.0, 7.721]], "symbols": ["Zn", "S", "Zn", "S", "Mg", "S", "Zn", "S", "Zn", "S", "Mg", "S", "Zn", "S", "Mg", "S", "Mg", "S", "Mg", "S", "Mg", "S", "Mg", "S", "Zn", "S", "Mg", "S", "Mg", "S", "Mg", "S"], "positions_A": [[0.03, 0.027, 0.966], [0.049, 1.456, 2.836], [1.965, 2.845, 2.87], [1.995, 4.255, 0.964], [0.029, 0.02, 4.826], [0.05, 1.456, 6.816], [1.965, 2.845, 6.78], [1.932, 4.183, 4.824], [0.021, 5.596, 0.96], [0.014, 6.949, 2.894], [1.986, 8.408, 2.884], [1.935, 9.931, 0.968], [0.026, 5.583, 4.821], [0.014, 6.949, 6.75], [1.985, 8.412, 6.773], [2.0, 9.872, 4.827], [3.965, 0.031, 0.965], [3.929, 1.525, 2.893], [6.0, 2.851, 2.868], [5.989, 4.359, 0.964], [3.966, 0.029, 4.825], [3.929, 1.525, 6.757], [6.0, 2.85, 6.782], [6.062, 4.281, 4.825], [3.974, 5.608, 0.965], [3.998, 7.017, 2.845], [6.024, 8.428, 2.879], [6.056, 9.977, 0.967], [3.987, 5.575, 4.826], [3.996, 7.017, 6.806], [6.022, 8.426, 6.778], [5.992, 9.914, 4.828]]}}, "second_layer": {"material": "AlP0.8125Sb0.1875", "cell": "one special quasirandom structure of 32 atoms", "unstrained_a_by_Vegards_law_A": 5.595, "mean_strain_in_plane_percent": 0.98, "strain_along_growth_axis_percent": -0.64, "mean_tensile_stress_in_plane_GPa": 1.9, "mean_bond_lengths_A": {"Al–P": 2.398, "Al–Sb": 2.602}, "band_gap_eV": {"HSE06": 1.666, "HSE06 with spin–orbit coupling": 1.595}, "HSE06_valleys_above_conduction_edge_eV": {"X": [0.05, 0.05, 0.0], "Δ": [0.18, 0.18, 0.15], "L": [0.99, 0.99, 1.12, 1.12], "Γ": [1.34]}, "splitting_of_top_two_valence_bands_from_its_parents_under_this_strain_eV": 0.085, "small_cells_own_highest_level_above_the_valence_edge_eV": 0.267, "structure_before_relaxing": {"cell_A": [[7.99, 0.0, 0.0], [0.0, 11.3, 0.0], [0.0, 0.0, 7.866]], "symbols": ["Al", "P", "Al", "P", "Al", "P", "Al", "P", "Al", "P", "Al", "P", "Al", "P", "Al", "Sb", "Al", "P", "Al", "P", "Al", "P", "Al", "Sb", "Al", "P", "Al", "P", "Al", "P", "Al", "Sb"], "positions_A": [[0.0, 0.0, 0.983], [0.0, 1.412, 2.95], [1.998, 2.825, 2.95], [1.998, 4.238, 0.983], [0.0, 0.0, 4.916], [0.0, 1.412, 6.883], [1.998, 2.825, 6.883], [1.998, 4.238, 4.916], [0.0, 5.65, 0.983], [0.0, 7.062, 2.95], [1.998, 8.475, 2.95], [1.998, 9.888, 0.983], [0.0, 5.65, 4.916], [0.0, 7.062, 6.883], [1.998, 8.475, 6.883], [1.998, 9.888, 4.916], [3.995, 0.0, 0.983], [3.995, 1.412, 2.95], [5.993, 2.825, 2.95], [5.993, 4.238, 0.983], [3.995, 0.0, 4.916], [3.995, 1.412, 6.883], [5.993, 2.825, 6.883], [5.993, 4.238, 4.916], [3.995, 5.65, 0.983], [3.995, 7.062, 2.95], [5.993, 8.475, 2.95], [5.993, 9.888, 0.983], [3.995, 5.65, 4.916], [3.995, 7.062, 6.883], [5.993, 8.475, 6.883], [5.993, 9.888, 4.916]]}, "structure_after_relaxing": {"cell_A": [[7.99, 0.0, 0.0], [0.0, 11.3, 0.0], [0.0, 0.0, 7.862]], "symbols": ["Al", "P", "Al", "P", "Al", "P", "Al", "P", "Al", "P", "Al", "P", "Al", "P", "Al", "Sb", "Al", "P", "Al", "P", "Al", "P", "Al", "Sb", "Al", "P", "Al", "P", "Al", "P", "Al", "Sb"], "positions_A": [[0.021, -0.045, 0.983], [0.026, 1.459, 2.866], [1.998, 2.861, 2.914], [1.998, 4.247, 0.983], [-0.0, 0.244, 4.914], [0.026, 1.459, 6.961], [1.998, 2.861, 6.913], [1.998, 4.242, 4.914], [0.008, 5.577, 0.983], [0.023, 7.025, 2.879], [1.998, 8.381, 2.785], [1.998, 9.894, 0.983], [0.135, 5.747, 4.914], [0.023, 7.025, 6.948], [1.998, 8.381, 7.042], [1.998, 9.891, 4.914], [3.974, -0.045, 0.983], [3.969, 1.459, 2.866], [5.993, 2.74, 2.788], [5.993, 4.249, 0.983], [3.995, 0.244, 4.914], [3.969, 1.459, 6.961], [5.993, 2.74, 7.04], [5.993, 4.241, 4.914], [3.987, 5.577, 0.983], [3.972, 7.025, 2.879], [5.993, 8.355, 2.809], [5.993, 9.884, 0.983], [3.86, 5.747, 4.914], [3.972, 7.025, 6.948], [5.993, 8.355, 7.018], [5.993, 9.893, 4.914]]}}, "superlattice_before_relaxing": {"cell_A": [[7.99, 0.0, 0.0], [0.0, 11.3, 0.0], [0.0, 0.0, 31.165]], "symbols": ["Zn", "S", "Zn", "S", "Mg", "S", "Zn", "S", "Zn", "S", "Mg", "S", "Zn", "S", "Mg", "S", "Mg", "S", "Mg", "S", "Mg", "S", "Mg", "S", "Zn", "S", "Mg", "S", "Mg", "S", "Mg", "S", "Zn", "S", "Zn", "S", "Mg", "S", "Zn", "S", "Zn", "S", "Mg", "S", "Zn", "S", "Mg", "S", "Mg", "S", "Mg", "S", "Mg", "S", "Mg", "S", "Zn", "S", "Mg", "S", "Mg", "S", "Mg", "S", "Al", "P", "Al", "P", "Al", "P", "Al", "P", "Al", "P", "Al", "P", "Al", "P", "Al", "Sb", "Al", "P", "Al", "P", "Al", "P", "Al", "Sb", "Al", "P", "Al", "P", "Al", "P", "Al", "Sb", "Al", "P", "Al", "P", "Al", "P", "Al", "P", "Al", "P", "Al", "P", "Al", "P", "Al", "Sb", "Al", "P", "Al", "P", "Al", "P", "Al", "Sb", "Al", "P", "Al", "P", "Al", "P", "Al", "Sb"], "positions_A": [[0.03, 0.027, 0.966], [0.049, 1.456, 2.836], [1.965, 2.845, 2.87], [1.995, 4.255, 0.964], [0.029, 0.02, 4.826], [0.05, 1.456, 6.816], [1.965, 2.845, 6.78], [1.932, 4.183, 4.824], [0.021, 5.596, 0.96], [0.014, 6.949, 2.894], [1.986, 8.408, 2.884], [1.935, 9.931, 0.968], [0.026, 5.583, 4.821], [0.014, 6.949, 6.75], [1.985, 8.412, 6.773], [2.0, 9.872, 4.827], [3.965, 0.031, 0.965], [3.929, 1.525, 2.893], [6.0, 2.851, 2.868], [5.989, 4.359, 0.964], [3.966, 0.029, 4.825], [3.929, 1.525, 6.757], [6.0, 2.85, 6.782], [6.062, 4.281, 4.825], [3.974, 5.608, 0.965], [3.998, 7.017, 2.845], [6.024, 8.428, 2.879], [6.056, 9.977, 0.967], [3.987, 5.575, 4.826], [3.996, 7.017, 6.806], [6.022, 8.426, 6.778], [5.992, 9.914, 4.828], [0.03, 0.027, 8.686], [0.049, 1.456, 10.556], [1.965, 2.845, 10.591], [1.995, 4.255, 8.685], [0.029, 0.02, 12.547], [0.05, 1.456, 14.537], [1.965, 2.845, 14.5], [1.932, 4.183, 12.545], [0.021, 5.596, 8.681], [0.014, 6.949, 10.615], [1.986, 8.408, 10.605], [1.935, 9.931, 8.689], [0.026, 5.583, 12.542], [0.014, 6.949, 14.47], [1.985, 8.412, 14.494], [2.0, 9.872, 12.548], [3.965, 0.031, 8.686], [3.929, 1.525, 10.614], [6.0, 2.851, 10.589], [5.989, 4.359, 8.684], [3.966, 0.029, 12.546], [3.929, 1.525, 14.478], [6.0, 2.85, 14.502], [6.062, 4.281, 12.546], [3.974, 5.608, 8.686], [3.998, 7.017, 10.566], [6.024, 8.428, 10.6], [6.056, 9.977, 8.687], [3.987, 5.575, 12.547], [3.996, 7.017, 14.527], [6.022, 8.426, 14.498], [5.992, 9.914, 12.549], [0.021, 11.255, 16.424], [0.026, 1.459, 18.308], [1.998, 2.861, 18.356], [1.998, 4.247, 16.424], [7.99, 0.244, 20.355], [0.026, 1.459, 22.403], [1.998, 2.861, 22.355], [1.998, 4.242, 20.355], [0.008, 5.577, 16.424], [0.023, 7.025, 18.321], [1.998, 8.381, 18.226], [1.998, 9.894, 16.424], [0.135, 5.747, 20.355], [0.023, 7.025, 22.39], [1.998, 8.381, 22.484], [1.998, 9.891, 20.355], [3.974, 11.255, 16.424], [3.969, 1.459, 18.308], [5.993, 2.74, 18.229], [5.993, 4.249, 16.424], [3.995, 0.244, 20.355], [3.969, 1.459, 22.403], [5.993, 2.74, 22.481], [5.993, 4.241, 20.355], [3.987, 5.577, 16.424], [3.972, 7.025, 18.321], [5.993, 8.355, 18.25], [5.993, 9.884, 16.424], [3.86, 5.747, 20.355], [3.972, 7.025, 22.39], [5.993, 8.355, 22.46], [5.993, 9.893, 20.355], [0.021, 11.255, 24.286], [0.026, 1.459, 26.169], [1.998, 2.861, 26.217], [1.998, 4.247, 24.286], [7.99, 0.244, 28.217], [0.026, 1.459, 30.264], [1.998, 2.861, 30.216], [1.998, 4.242, 28.217], [0.008, 5.577, 24.286], [0.023, 7.025, 26.182], [1.998, 8.381, 26.088], [1.998, 9.894, 24.286], [0.135, 5.747, 28.217], [0.023, 7.025, 30.251], [1.998, 8.381, 30.346], [1.998, 9.891, 28.217], [3.974, 11.255, 24.286], [3.969, 1.459, 26.169], [5.993, 2.74, 26.091], [5.993, 4.249, 24.286], [3.995, 0.244, 28.217], [3.969, 1.459, 30.264], [5.993, 2.74, 30.343], [5.993, 4.241, 28.217], [3.987, 5.577, 24.286], [3.972, 7.025, 26.182], [5.993, 8.355, 26.112], [5.993, 9.884, 24.286], [3.86, 5.747, 28.217], [3.972, 7.025, 30.251], [5.993, 8.355, 30.321], [5.993, 9.893, 28.217]]}, "superlattice_after_relaxing": {"cell_A": [[7.99, 0.0, 0.0], [0.0, 11.3, 0.0], [0.0, 0.0, 31.165]], "symbols": ["Zn", "S", "Zn", "S", "Mg", "S", "Zn", "S", "Zn", "S", "Mg", "S", "Zn", "S", "Mg", "S", "Mg", "S", "Mg", "S", "Mg", "S", "Mg", "S", "Zn", "S", "Mg", "S", "Mg", "S", "Mg", "S", "Zn", "S", "Zn", "S", "Mg", "S", "Zn", "S", "Zn", "S", "Mg", "S", "Zn", "S", "Mg", "S", "Mg", "S", "Mg", "S", "Mg", "S", "Mg", "S", "Zn", "S", "Mg", "S", "Mg", "S", "Mg", "S", "Al", "P", "Al", "P", "Al", "P", "Al", "P", "Al", "P", "Al", "P", "Al", "P", "Al", "Sb", "Al", "P", "Al", "P", "Al", "P", "Al", "Sb", "Al", "P", "Al", "P", "Al", "P", "Al", "Sb", "Al", "P", "Al", "P", "Al", "P", "Al", "P", "Al", "P", "Al", "P", "Al", "P", "Al", "Sb", "Al", "P", "Al", "P", "Al", "P", "Al", "Sb", "Al", "P", "Al", "P", "Al", "P", "Al", "Sb"], "positions_A": [[0.033, 0.015, 0.827], [0.057, 1.305, 2.834], [1.973, 2.696, 2.862], [1.996, 4.195, 0.98], [0.033, -0.129, 4.822], [0.057, 1.307, 6.814], [1.974, 2.7, 6.78], [1.935, 4.036, 4.821], [0.016, 5.593, 0.89], [0.004, 6.813, 2.933], [1.98, 8.251, 2.908], [1.93, 9.819, 1.012], [0.021, 5.432, 4.834], [0.01, 6.812, 6.761], [1.98, 8.274, 6.775], [2.005, 9.733, 4.831], [3.977, -0.063, 0.891], [3.941, 1.37, 2.888], [6.017, 2.696, 2.873], [5.991, 4.244, 0.976], [3.968, -0.108, 4.832], [3.942, 1.378, 6.773], [6.017, 2.703, 6.778], [6.053, 4.132, 4.824], [3.978, 5.602, 0.869], [4.0, 6.882, 2.869], [6.019, 8.275, 2.909], [6.069, 9.82, 0.976], [3.978, 5.434, 4.833], [3.993, 6.881, 6.811], [6.017, 8.289, 6.772], [5.992, 9.781, 4.83], [0.029, -0.116, 8.69], [0.058, 1.31, 10.57], [1.973, 2.705, 10.597], [1.997, 4.113, 8.687], [0.034, -0.128, 12.559], [0.064, 1.33, 14.568], [1.977, 2.81, 14.62], [1.936, 4.034, 12.556], [0.019, 5.456, 8.69], [0.009, 6.808, 10.629], [1.979, 8.266, 10.577], [1.941, 9.794, 8.68], [0.023, 5.426, 12.55], [-0.0, 6.873, 14.468], [1.987, 8.366, 14.51], [2.001, 9.735, 12.505], [3.967, -0.105, 8.712], [3.94, 1.38, 10.656], [6.016, 2.702, 10.582], [5.99, 4.209, 8.681], [3.963, -0.118, 12.592], [3.928, 1.357, 14.577], [6.006, 2.735, 14.524], [6.052, 4.131, 12.533], [3.976, 5.471, 8.69], [3.993, 6.876, 10.579], [6.017, 8.284, 10.581], [6.052, 9.834, 8.679], [3.976, 5.431, 12.554], [3.998, 6.922, 14.533], [6.005, 8.399, 14.507], [5.992, 9.791, 12.503], [0.023, 11.332, 16.515], [0.024, 1.606, 18.321], [1.996, 2.999, 18.375], [1.996, 4.324, 16.417], [7.986, 0.37, 20.355], [0.023, 1.594, 22.396], [1.996, 2.997, 22.355], [1.996, 4.387, 20.363], [-0.002, 5.629, 16.451], [0.026, 7.16, 18.279], [1.996, 8.528, 18.197], [1.995, 10.016, 16.389], [0.132, 5.889, 20.335], [0.023, 7.161, 22.377], [1.996, 8.518, 22.484], [1.996, 10.017, 20.348], [3.968, 11.337, 16.511], [3.968, 1.605, 18.321], [5.991, 2.888, 18.22], [5.989, 4.361, 16.398], [3.997, 0.369, 20.352], [3.97, 1.595, 22.391], [5.992, 2.881, 22.479], [5.992, 4.381, 20.353], [3.993, 5.635, 16.477], [3.964, 7.161, 18.302], [5.991, 8.496, 18.219], [5.992, 10.04, 16.418], [3.86, 5.888, 20.348], [3.971, 7.162, 22.385], [5.993, 8.49, 22.463], [5.992, 10.01, 20.349], [0.019, 11.392, 24.279], [0.024, 1.59, 26.163], [1.997, 2.99, 26.218], [1.996, 4.382, 24.289], [7.986, 0.377, 28.207], [0.021, 1.591, 30.238], [1.994, 2.962, 30.171], [1.993, 4.388, 28.213], [0.007, 5.717, 24.276], [0.024, 7.174, 26.168], [1.999, 8.527, 26.104], [1.997, 10.032, 24.291], [0.139, 5.888, 28.19], [0.031, 7.095, 30.25], [1.983, 8.441, 30.337], [2.0, 10.027, 28.255], [3.975, 11.392, 24.27], [3.97, 1.59, 26.148], [5.992, 2.876, 26.098], [5.993, 4.385, 24.291], [3.995, 0.396, 28.2], [3.963, 1.632, 30.199], [5.988, 2.854, 30.305], [5.998, 4.396, 28.217], [3.986, 5.714, 24.281], [3.971, 7.167, 26.174], [5.99, 8.499, 26.127], [5.992, 10.021, 24.292], [3.857, 5.888, 28.203], [3.966, 7.122, 30.252], [6.009, 8.397, 30.306], [5.986, 10.021, 28.255]]}, "run_times": ["r²SCAN+rVV10 relaxation of a strained layer in VASP, 2 runs (32 atoms): 759 to 1,764 s each on 16 vCPUs (AMD EPYC).", "r²SCAN and HSE06 levels of a strained layer in VASP, 2 runs (32 atoms): 395 to 1,485 s each on 16 vCPUs (AMD EPYC, Intel Xeon).", "r²SCAN levels of a strained layer, without and with spin–orbit coupling, in VASP, 2 runs (32 atoms): 278 to 354 s each on 16 vCPUs (AMD EPYC, Intel Xeon).", "r²SCAN relaxation of the superlattice in VASP (128 atoms): 3,167 s on 60 vCPUs (Intel Xeon)."]}